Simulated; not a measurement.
{"material": "amorphous Y₀.₆Nb₀.₄O₁.₁₆N₀.₅ on GaN", "family": "amorphous insulators on GaN and silicon carbide", "design": {"channel": "GaN", "host": "Y", "guest": "Nb", "share": 0.4, "nitrogen": 0.3}, "what": "one periodic stack of amorphous Y₀.₆Nb₀.₄O₁.₁₆N₀.₅ and GaN(0001), with two interfaces", "formula": "Ga120Nb16Y24H18N142O52", "method": "Quenched from the melt with the learned potential PET-MAD, and partly relaxed in r²SCAN with the channel's inner planes held. The barriers use this stack's line-up, HSE06 edges for the channel, and dielectric-dependent PBE0 edges for the vibrating glass. The channel is two mirrored halves, whose backs are capped with hydrogen and face each other across a gap.", "check_against_measurements": {"summary": "Barriers for holes were compared with 18 photoemission values from three groups, mostly of simple oxides on GaN. A change of insulator within one group's values was 0.63 eV off, against 1.03 eV for predicting no change, but among the metal oxides alone it was hardly better than predicting no change. Barriers for electrons failed the same check (1.6 eV off, no better than no change), and oxynitrides, the interface's own dipole and the other properties are unchecked.", "properties": {"barrier for holes": {"bar": "missed, with an error in a change of 0.63 eV, where 0.5 was allowed and predicting no change gives 1.03", "least_change_taken_as_resolved": "0.65 eV"}}, "failed": {"barrier for electrons": "an error in a change of 1.63 eV, against a bar of 0.50 and 1.60 for predicting no change"}}, "known_limit": "Against 12 measured cases on GaN and SiC, ten of this method's conduction edges were within about 0.8 eV, as often high as low. MgO's was about 3 eV too low, and that of an oxide of Al and Ti 1.5 eV too high. So a change in the barrier for electrons between insulators was no better than predicting none.", "caveats": ["By our own rule, a cell is partly crystallised if its cations' strongest Bragg peak is over half a perfect crystal's. Glassy ones have 0.15 to 0.4 of it, and some lie between.", "The hybrid's gaps of these glasses can miss those of real films by about 2 eV either way. Silica's is 9.9 eV against a measured 8.9 (Afanas'ev and Stesmans, 2000), and MgO's barriers on GaN are 2.3 eV for holes and 0.1 for electrons, against a measured 1.2 and 2.8 (Supardan and colleagues, 2019)."], "quench_ps": 13.8, "partly_crystallised": false, "strongest_bragg_peak_of_the_cations": 0.173, "barriers_ev": {"electrons": 1.371, "holes": -0.468}, "r2scan_gap_at_one_k_point_ev": 0.993, "largest_force_left_ev_angstrom": 0.043, "structure_from_learned_potential": {"lattice_angstrom": [[9.567, 5.524, 0.0], [-9.567, 5.524, 0.0], [0.0, 0.0, 47.903]], "sites_fractional": [["Ga", 0.0028, 0.5063, 0.5869], ["Ga", 0.1646, 0.8383, 0.576], ["Ga", 0.0033, 0.0079, 0.5875], ["Ga", 0.1708, 0.3333, 0.5872], ["Ga", 0.3413, 0.6654, 0.5851], ["Ga", 0.3329, 0.1725, 0.5829], ["Ga", 0.5032, 0.5033, 0.5843], ["Ga", 0.6719, 0.8393, 0.588], ["Ga", 0.4939, 0.9977, 0.5853], ["Ga", 0.67, 0.3342, 0.5857], ["Ga", 0.8354, 0.67, 0.5869], ["Ga", 0.836, 0.1701, 0.5874], ["N", 0.1724, 0.6721, 0.5731], ["N", 0.3333, 0.0047, 0.5708], ["N", 0.1652, 0.1687, 0.5713], ["N", 0.3339, 0.4983, 0.5719], ["N", 0.5034, 0.8349, 0.5724], ["N", 0.5046, 0.3371, 0.5713], ["N", 0.6698, 0.6715, 0.5728], ["N", 0.8358, 0.0049, 0.5728], ["N", 0.6653, 0.1644, 0.5731], ["N", 0.8369, 0.504, 0.5727], ["N", 0.998, 0.8379, 0.5714], ["N", 0.0035, 0.3391, 0.5739], ["Ga", 0.1672, 0.6646, 0.5307], ["Ga", 0.336, 0.0028, 0.5297], ["Ga", 0.1653, 0.1667, 0.5312], ["Ga", 0.333, 0.4986, 0.5313], ["Ga", 0.5016, 0.8336, 0.5317], ["Ga", 0.5015, 0.3346, 0.531], ["Ga", 0.6671, 0.6679, 0.532], ["Ga", 0.8332, 0.0006, 0.5323], ["Ga", 0.6674, 0.1667, 0.532], ["Ga", 0.8337, 0.5006, 0.5319], ["Ga", 0.9965, 0.8341, 0.5304], ["Ga", 0.0003, 0.3333, 0.5325], ["N", 0.0, 0.5, 0.5181], ["N", 0.1667, 0.8333, 0.5181], ["N", 0.0, 0.0, 0.5181], ["N", 0.1667, 0.3333, 0.5181], ["N", 0.3333, 0.6667, 0.5181], ["N", 0.3333, 0.1667, 0.5181], ["N", 0.5, 0.5, 0.5181], ["N", 0.6667, 0.8333, 0.5181], ["N", 0.5, 0.0, 0.5181], ["N", 0.6667, 0.3333, 0.5181], ["N", 0.8333, 0.6667, 0.5181], ["N", 0.8333, 0.1667, 0.5181], ["Ga", 0.0, 0.5, 0.4773], ["Ga", 0.1667, 0.8333, 0.4773], ["Ga", 0.0, 0.0, 0.4773], ["Ga", 0.1667, 0.3333, 0.4773], ["Ga", 0.3333, 0.6667, 0.4773], ["Ga", 0.3333, 0.1667, 0.4773], ["Ga", 0.5, 0.5, 0.4773], ["Ga", 0.6667, 0.8333, 0.4773], ["Ga", 0.5, 0.0, 0.4773], ["Ga", 0.6667, 0.3333, 0.4773], ["Ga", 0.8333, 0.6667, 0.4773], ["Ga", 0.8333, 0.1667, 0.4773], ["N", 0.1667, 0.6667, 0.4639], ["N", 0.3333, 1.0, 0.4639], ["N", 0.1667, 0.1667, 0.4639], ["N", 0.3333, 0.5, 0.4639], ["N", 0.5, 0.8333, 0.4639], ["N", 0.5, 0.3333, 0.4639], ["N", 0.6667, 0.6667, 0.4639], ["N", 0.8333, 1.0, 0.4639], ["N", 0.6667, 0.1667, 0.4639], ["N", 0.8333, 0.5, 0.4639], ["N", 0.0, 0.8333, 0.4639], ["N", 1.0, 0.3333, 0.4639], ["Ga", 0.1667, 0.6667, 0.4231], ["Ga", 0.3333, 1.0, 0.4231], ["Ga", 0.1667, 0.1667, 0.4231], ["Ga", 0.3333, 0.5, 0.4231], ["Ga", 0.5, 0.8333, 0.4231], ["Ga", 0.5, 0.3333, 0.4231], ["Ga", 0.6667, 0.6667, 0.4231], ["Ga", 0.8333, 1.0, 0.4231], ["Ga", 0.6667, 0.1667, 0.4231], ["Ga", 0.8333, 0.5, 0.4231], ["Ga", 0.0, 0.8333, 0.4231], ["Ga", 1.0, 0.3333, 0.4231], ["N", 0.0, 0.5, 0.4097], ["N", 0.1667, 0.8333, 0.4097], ["N", 0.0, 0.0, 0.4097], ["N", 0.1667, 0.3333, 0.4097], ["N", 0.3333, 0.6667, 0.4097], ["N", 0.3333, 0.1667, 0.4097], ["N", 0.5, 0.5, 0.4097], ["N", 0.6667, 0.8333, 0.4097], ["N", 0.5, 0.0, 0.4097], ["N", 0.6667, 0.3333, 0.4097], ["N", 0.8333, 0.6667, 0.4097], ["N", 0.8333, 0.1667, 0.4097], ["Ga", 0.0, 0.5, 0.3688], ["Ga", 0.1667, 0.8333, 0.3688], ["Ga", 0.0, 0.0, 0.3688], ["Ga", 0.1667, 0.3333, 0.3688], ["Ga", 0.3333, 0.6667, 0.3688], ["Ga", 0.3333, 0.1667, 0.3688], ["Ga", 0.5, 0.5, 0.3688], ["Ga", 0.6667, 0.8333, 0.3688], ["Ga", 0.5, 0.0, 0.3688], ["Ga", 0.6667, 0.3333, 0.3688], ["Ga", 0.8333, 0.6667, 0.3688], ["Ga", 0.8333, 0.1667, 0.3688], ["N", 0.1667, 0.6667, 0.3555], ["N", 0.3333, 1.0, 0.3555], ["N", 0.1667, 0.1667, 0.3555], ["N", 0.3333, 0.5, 0.3555], ["N", 0.5, 0.8333, 0.3555], ["N", 0.5, 0.3333, 0.3555], ["N", 0.6667, 0.6667, 0.3555], ["N", 0.8333, 1.0, 0.3555], ["N", 0.6667, 0.1667, 0.3555], ["N", 0.8333, 0.5, 0.3555], ["N", 0.0, 0.8333, 0.3555], ["N", 1.0, 0.3333, 0.3555], ["H", 0.3333, 1.0, 0.3342], ["H", 0.1667, 0.1667, 0.3342], ["H", 0.3333, 0.5, 0.3342], ["H", 0.5, 0.8333, 0.3342], ["H", 0.6667, 0.6667, 0.3342], ["H", 0.6667, 0.1667, 0.3342], ["H", 0.8333, 0.5, 0.3342], ["H", 0.0, 0.8333, 0.3342], ["H", 1.0, 0.3333, 0.3342], ["Ga", 0.9976, 0.4989, 0.0073], ["Ga", 0.1681, 0.8375, 0.0059], ["Ga", 0.9979, 0.0095, 0.9963], ["Ga", 0.1642, 0.3345, 0.9987], ["Ga", 0.3343, 0.6725, 0.9997], ["Ga", 0.3301, 0.1726, 0.9978], ["Ga", 0.492, 0.5041, 0.9973], ["Ga", 0.6662, 0.8387, 0.9999], ["Ga", 0.5005, 0.0056, 0.9997], ["Ga", 0.6588, 0.332, 0.9998], ["Ga", 0.8285, 0.6686, 0.0065], ["Ga", 0.827, 0.1671, 0.9969], ["N", 0.1625, 0.6684, 0.0143], ["N", 0.3323, 0.0048, 0.0129], ["N", 0.1623, 0.1668, 0.0133], ["N", 0.3262, 0.5031, 0.0137], ["N", 0.5005, 0.8383, 0.0141], ["N", 0.4957, 0.3379, 0.0132], ["N", 0.6641, 0.6705, 0.0133], ["N", 0.8337, 0.0042, 0.0125], ["N", 0.6658, 0.1707, 0.0137], ["N", 0.8307, 0.5019, 0.0133], ["N", 0.9985, 0.8381, 0.011], ["N", 0.9947, 0.3316, 0.0131], ["Ga", 0.1685, 0.667, 0.0559], ["Ga", 0.3363, 0.0037, 0.0545], ["Ga", 0.1666, 0.1668, 0.0535], ["Ga", 0.3324, 0.4997, 0.0538], ["Ga", 0.5005, 0.8343, 0.0542], ["Ga", 0.4986, 0.334, 0.0535], ["Ga", 0.663, 0.6667, 0.0547], ["Ga", 0.8337, 0.001, 0.0533], ["Ga", 0.6674, 0.1669, 0.0539], ["Ga", 0.831, 0.4982, 0.0557], ["Ga", 0.0001, 0.8363, 0.0551], ["Ga", 0.9996, 0.3299, 0.0545], ["N", 0.0, 0.5, 0.0676], ["N", 0.1667, 0.8333, 0.0676], ["N", 0.0, 0.0, 0.0676], ["N", 0.1667, 0.3333, 0.0676], ["N", 0.3333, 0.6667, 0.0676], ["N", 0.3333, 0.1667, 0.0676], ["N", 0.5, 0.5, 0.0676], ["N", 0.6667, 0.8333, 0.0676], ["N", 0.5, 0.0, 0.0676], ["N", 0.6667, 0.3333, 0.0676], ["N", 0.8333, 0.6667, 0.0676], ["N", 0.8333, 0.1667, 0.0676], ["Ga", 0.0, 0.5, 0.1084], ["Ga", 0.1667, 0.8333, 0.1084], ["Ga", 0.0, 0.0, 0.1084], ["Ga", 0.1667, 0.3333, 0.1084], ["Ga", 0.3333, 0.6667, 0.1084], ["Ga", 0.3333, 0.1667, 0.1084], ["Ga", 0.5, 0.5, 0.1084], ["Ga", 0.6667, 0.8333, 0.1084], ["Ga", 0.5, 0.0, 0.1084], ["Ga", 0.6667, 0.3333, 0.1084], ["Ga", 0.8333, 0.6667, 0.1084], ["Ga", 0.8333, 0.1667, 0.1084], ["N", 0.1667, 0.6667, 0.1218], ["N", 0.3333, 1.0, 0.1218], ["N", 0.1667, 0.1667, 0.1218], ["N", 0.3333, 0.5, 0.1218], ["N", 0.5, 0.8333, 0.1218], ["N", 0.5, 0.3333, 0.1218], ["N", 0.6667, 0.6667, 0.1218], ["N", 0.8333, 1.0, 0.1218], ["N", 0.6667, 0.1667, 0.1218], ["N", 0.8333, 0.5, 0.1218], ["N", 0.0, 0.8333, 0.1218], ["N", 1.0, 0.3333, 0.1218], ["Ga", 0.1667, 0.6667, 0.1627], ["Ga", 0.3333, 1.0, 0.1627], ["Ga", 0.1667, 0.1667, 0.1627], ["Ga", 0.3333, 0.5, 0.1627], ["Ga", 0.5, 0.8333, 0.1627], ["Ga", 0.5, 0.3333, 0.1627], ["Ga", 0.6667, 0.6667, 0.1627], ["Ga", 0.8333, 1.0, 0.1627], ["Ga", 0.6667, 0.1667, 0.1627], ["Ga", 0.8333, 0.5, 0.1627], ["Ga", 0.0, 0.8333, 0.1627], ["Ga", 1.0, 0.3333, 0.1627], ["N", 0.0, 0.5, 0.176], ["N", 0.1667, 0.8333, 0.176], ["N", 0.0, 0.0, 0.176], ["N", 0.1667, 0.3333, 0.176], ["N", 0.3333, 0.6667, 0.176], ["N", 0.3333, 0.1667, 0.176], ["N", 0.5, 0.5, 0.176], ["N", 0.6667, 0.8333, 0.176], ["N", 0.5, 0.0, 0.176], ["N", 0.6667, 0.3333, 0.176], ["N", 0.8333, 0.6667, 0.176], ["N", 0.8333, 0.1667, 0.176], ["Ga", 0.0, 0.5, 0.2169], ["Ga", 0.1667, 0.8333, 0.2169], ["Ga", 0.0, 0.0, 0.2169], ["Ga", 0.1667, 0.3333, 0.2169], ["Ga", 0.3333, 0.6667, 0.2169], ["Ga", 0.3333, 0.1667, 0.2169], ["Ga", 0.5, 0.5, 0.2169], ["Ga", 0.6667, 0.8333, 0.2169], ["Ga", 0.5, 0.0, 0.2169], ["Ga", 0.6667, 0.3333, 0.2169], ["Ga", 0.8333, 0.6667, 0.2169], ["Ga", 0.8333, 0.1667, 0.2169], ["N", 0.1667, 0.6667, 0.2302], ["N", 0.3333, 1.0, 0.2302], ["N", 0.1667, 0.1667, 0.2302], ["N", 0.3333, 0.5, 0.2302], ["N", 0.5, 0.8333, 0.2302], ["N", 0.5, 0.3333, 0.2302], ["N", 0.6667, 0.6667, 0.2302], ["N", 0.8333, 1.0, 0.2302], ["N", 0.6667, 0.1667, 0.2302], ["N", 0.8333, 0.5, 0.2302], ["N", 0.0, 0.8333, 0.2302], ["N", 1.0, 0.3333, 0.2302], ["H", 0.3333, 1.0, 0.2515], ["H", 0.1667, 0.1667, 0.2515], ["H", 0.3333, 0.5, 0.2515], ["H", 0.5, 0.8333, 0.2515], ["H", 0.6667, 0.6667, 0.2515], ["H", 0.6667, 0.1667, 0.2515], ["H", 0.8333, 0.5, 0.2515], ["H", 0.0, 0.8333, 0.2515], ["H", 1.0, 0.3333, 0.2515], ["N", 0.8976, 0.4467, 0.7436], ["N", 0.4981, 0.2492, 0.7802], ["Nb", 0.8363, 0.8685, 0.7088], ["O", 0.5989, 0.9871, 0.9141], ["O", 0.453, 0.5255, 0.6949], ["Nb", 0.9455, 0.4903, 0.7836], ["O", 0.4634, 0.6847, 0.8414], ["Nb", 0.2086, 0.3631, 0.7214], ["O", 0.6409, 0.362, 0.9045], ["N", 0.7835, 0.3352, 0.7938], ["N", 0.2412, 0.1802, 0.7201], ["O", 0.0786, 0.4488, 0.799], ["O", 0.3078, 0.3438, 0.9145], ["O", 0.0232, 0.5334, 0.6258], ["Nb", 0.5093, 0.3379, 0.6397], ["O", 0.064, 0.1164, 0.9], ["O", 0.3406, 0.6518, 0.6237], ["O", 0.7921, 0.0113, 0.7144], ["N", 0.0065, 0.0088, 0.6266], ["O", 0.1518, 0.4531, 0.8696], ["Y", 0.9139, 0.3306, 0.8636], ["O", 0.0499, 0.8549, 0.8649], ["Y", 0.6798, 0.2037, 0.9313], ["N", 0.6925, 0.7102, 0.7342], ["N", 0.1881, 0.8184, 0.8194], ["O", 0.6729, 0.1604, 0.6813], ["Nb", 0.1705, 0.1852, 0.94], ["N", 0.7228, 0.7516, 0.6786], ["Nb", 0.3242, 0.2196, 0.7659], ["Nb", 0.5268, 0.2723, 0.8721], ["N", 0.3138, 0.174, 0.9589], ["Y", 0.2856, 0.852, 0.7745], ["O", 0.6283, 0.9754, 0.8367], ["O", 0.987, 0.5651, 0.8438], ["N", 0.8599, 0.697, 0.6259], ["Nb", 0.6673, 0.323, 0.7564], ["O", 0.3316, 0.7965, 0.8687], ["Y", 0.1731, 0.1563, 0.6556], ["O", 0.7707, 0.9007, 0.8879], ["O", 0.8546, 0.0326, 0.7771], ["O", 0.666, 0.8624, 0.9613], ["Y", 0.2245, 0.6239, 0.839], ["Y", 0.847, 0.0423, 0.9246], ["O", 0.933, 0.4257, 0.6851], ["O", 0.4601, 0.7135, 0.9148], ["Y", 0.552, 0.8418, 0.8776], ["Y", 0.2602, 0.7696, 0.6411], ["N", 0.5964, 0.389, 0.726], ["Nb", 0.5245, 0.8153, 0.8118], ["Nb", 0.9987, 0.592, 0.7128], ["O", 0.1695, 0.3212, 0.6256], ["N", 0.3339, 0.399, 0.7525], ["Nb", 0.854, 0.8464, 0.6436], ["Y", 0.504, 0.3675, 0.9382], ["Nb", 0.6278, 0.5568, 0.7064], ["Y", 0.6366, 0.0241, 0.6469], ["O", 0.6613, 0.3434, 0.9623], ["Y", 0.8402, 0.8179, 0.7783], ["Y", 0.0217, 0.2206, 0.7939], ["Y", 0.279, 0.9503, 0.8662], ["Y", 0.5045, 0.1697, 0.7018], ["Nb", 0.3158, 0.7689, 0.7044], ["O", 0.3105, 0.9559, 0.706], ["Y", 0.8411, 0.5221, 0.6526], ["N", 0.6508, 0.165, 0.7393], ["O", 0.8522, 0.2279, 0.9023], ["O", 0.4481, 0.966, 0.623], ["O", 0.3971, 0.2184, 0.6702], ["O", 0.9185, 0.6499, 0.7915], ["O", 0.3384, 0.1918, 0.6207], ["N", 0.1444, 0.6859, 0.6825], ["O", 0.4973, 0.4949, 0.6238], ["O", 0.6931, 0.2844, 0.8535], ["Nb", 0.1521, 0.9871, 0.7184], ["N", 0.0214, 0.9493, 0.6857], ["O", 0.8633, 0.6285, 0.7004], ["O", 0.9038, 0.845, 0.8217], ["O", 0.4379, 0.3699, 0.8625], ["O", 0.4224, 0.1254, 0.8415], ["O", 0.2458, 0.0145, 0.7586], ["O", 0.0003, 0.1905, 0.8418], ["O", 0.1068, 0.2882, 0.6835], ["O", 0.4049, 0.1249, 0.8958], ["O", 0.5095, 0.0167, 0.9615], ["O", 0.1323, 0.7252, 0.7388], ["Y", 0.2166, 0.304, 0.8722], ["O", 0.8359, 0.1832, 0.6264], ["Y", 0.9347, 0.9745, 0.86], ["Y", 0.4353, 0.6304, 0.7558], ["N", 0.4339, 0.8127, 0.6737], ["O", 0.817, 0.1689, 0.9593], ["O", 0.9774, 0.8969, 0.7402], ["O", 0.9958, 0.0174, 0.9574], ["N", 0.3294, 0.7122, 0.9623], ["Y", 0.8527, 0.2423, 0.7129], ["Nb", 0.0058, 0.7386, 0.8308], ["Nb", 0.5031, 0.847, 0.9448], ["O", 0.6348, 0.464, 0.6693], ["O", 0.2017, 0.1943, 0.7945], ["O", 0.4357, 0.8221, 0.7394], ["N", 0.6188, 0.7747, 0.785], ["N", 0.4861, 0.5292, 0.9597], ["N", 0.6842, 0.8466, 0.6281], ["Y", 0.6592, 0.9734, 0.7545], ["O", 0.0435, 0.2853, 0.7413], ["Y", 0.3112, 0.5241, 0.9376], ["O", 0.2583, 0.5634, 0.7201], ["Y", 0.5049, 0.6598, 0.6539], ["Y", 0.0216, 0.3533, 0.6473], ["Y", 0.5915, 0.1527, 0.8164], ["N", 0.1455, 0.3179, 0.9597], ["N", 0.6655, 0.337, 0.6253], ["O", 0.3389, 0.6918, 0.7933], ["O", 0.5093, 0.9673, 0.7885]]}, "structure_after_r2scan": {"lattice_angstrom": [[9.567, 5.524, 0.0], [-9.567, 5.524, 0.0], [0.0, 0.0, 47.903]], "sites_fractional": [["Ga", 0.0033, 0.5011, 0.5874], ["Ga", 0.1657, 0.8347, 0.5769], ["Ga", 0.0034, 0.0023, 0.588], ["Ga", 0.1711, 0.329, 0.5878], ["Ga", 0.343, 0.661, 0.5855], ["Ga", 0.3334, 0.1687, 0.5834], ["Ga", 0.503, 0.4978, 0.5848], ["Ga", 0.673, 0.8336, 0.5884], ["Ga", 0.4934, 0.9922, 0.5858], ["Ga", 0.6704, 0.3294, 0.5862], ["Ga", 0.836, 0.665, 0.587], ["Ga", 0.8356, 0.1646, 0.5876], ["N", 0.1732, 0.6681, 0.5734], ["N", 0.3341, 0.0011, 0.571], ["N", 0.1657, 0.1647, 0.5716], ["N", 0.3343, 0.4936, 0.5719], ["N", 0.5046, 0.8308, 0.5726], ["N", 0.5053, 0.333, 0.5714], ["N", 0.6698, 0.6662, 0.5728], ["N", 0.8365, 0.0003, 0.573], ["N", 0.6651, 0.1595, 0.5732], ["N", 0.8377, 0.4993, 0.5728], ["N", 0.9987, 0.8332, 0.5715], ["N", 0.0035, 0.3343, 0.574], ["Ga", 0.1673, 0.6642, 0.5311], ["Ga", 0.3359, 0.0025, 0.5302], ["Ga", 0.1654, 0.1664, 0.5316], ["Ga", 0.333, 0.4979, 0.5316], ["Ga", 0.5019, 0.8332, 0.5321], ["Ga", 0.5016, 0.3342, 0.5313], ["Ga", 0.6671, 0.6673, 0.5322], ["Ga", 0.8334, 0.0001, 0.5326], ["Ga", 0.6672, 0.1659, 0.5323], ["Ga", 0.8337, 0.5001, 0.5322], ["Ga", 0.9969, 0.8338, 0.5308], ["Ga", 0.0004, 0.3327, 0.5328], ["N", 0.0, 0.5, 0.5181], ["N", 0.1667, 0.8333, 0.5181], ["N", 0.0, 0.0, 0.5181], ["N", 0.1667, 0.3333, 0.5181], ["N", 0.3333, 0.6667, 0.5181], ["N", 0.3333, 0.1667, 0.5181], ["N", 0.5, 0.5, 0.5181], ["N", 0.6667, 0.8333, 0.5181], ["N", 0.5, 0.0, 0.5181], ["N", 0.6667, 0.3333, 0.5181], ["N", 0.8333, 0.6667, 0.5181], ["N", 0.8333, 0.1667, 0.5181], ["Ga", 0.0, 0.5, 0.4773], ["Ga", 0.1667, 0.8333, 0.4773], ["Ga", 0.0, 0.0, 0.4773], ["Ga", 0.1667, 0.3333, 0.4773], ["Ga", 0.3333, 0.6667, 0.4773], ["Ga", 0.3333, 0.1667, 0.4773], ["Ga", 0.5, 0.5, 0.4773], ["Ga", 0.6667, 0.8333, 0.4773], ["Ga", 0.5, 0.0, 0.4773], ["Ga", 0.6667, 0.3333, 0.4773], ["Ga", 0.8333, 0.6667, 0.4773], ["Ga", 0.8333, 0.1667, 0.4773], ["N", 0.1667, 0.6667, 0.4639], ["N", 0.3333, 1.0, 0.4639], ["N", 0.1667, 0.1667, 0.4639], ["N", 0.3333, 0.5, 0.4639], ["N", 0.5, 0.8333, 0.4639], ["N", 0.5, 0.3333, 0.4639], ["N", 0.6667, 0.6667, 0.4639], ["N", 0.8333, 1.0, 0.4639], ["N", 0.6667, 0.1667, 0.4639], ["N", 0.8333, 0.5, 0.4639], ["N", 0.0, 0.8333, 0.4639], ["N", 1.0, 0.3333, 0.4639], ["Ga", 0.1667, 0.6667, 0.4231], ["Ga", 0.3333, 1.0, 0.4231], ["Ga", 0.1667, 0.1667, 0.4231], ["Ga", 0.3333, 0.5, 0.4231], ["Ga", 0.5, 0.8333, 0.4231], ["Ga", 0.5, 0.3333, 0.4231], ["Ga", 0.6667, 0.6667, 0.4231], ["Ga", 0.8333, 1.0, 0.4231], ["Ga", 0.6667, 0.1667, 0.4231], ["Ga", 0.8333, 0.5, 0.4231], ["Ga", 0.0, 0.8333, 0.4231], ["Ga", 1.0, 0.3333, 0.4231], ["N", 0.0, 0.5, 0.4097], ["N", 0.1667, 0.8333, 0.4097], ["N", 0.0, 0.0, 0.4097], ["N", 0.1667, 0.3333, 0.4097], ["N", 0.3333, 0.6667, 0.4097], ["N", 0.3333, 0.1667, 0.4097], ["N", 0.5, 0.5, 0.4097], ["N", 0.6667, 0.8333, 0.4097], ["N", 0.5, 0.0, 0.4097], ["N", 0.6667, 0.3333, 0.4097], ["N", 0.8333, 0.6667, 0.4097], ["N", 0.8333, 0.1667, 0.4097], ["Ga", 0.0, 0.5, 0.3688], ["Ga", 0.1667, 0.8333, 0.3688], ["Ga", 0.0, 0.0, 0.3688], ["Ga", 0.1667, 0.3333, 0.3688], ["Ga", 0.3333, 0.6667, 0.3688], ["Ga", 0.3333, 0.1667, 0.3688], ["Ga", 0.5, 0.5, 0.3688], ["Ga", 0.6667, 0.8333, 0.3688], ["Ga", 0.5, 0.0, 0.3688], ["Ga", 0.6667, 0.3333, 0.3688], ["Ga", 0.8333, 0.6667, 0.3688], ["Ga", 0.8333, 0.1667, 0.3688], ["N", 0.1667, 0.6667, 0.3555], ["N", 0.3333, 1.0, 0.3555], ["N", 0.1667, 0.1667, 0.3555], ["N", 0.3333, 0.5, 0.3555], ["N", 0.5, 0.8333, 0.3555], ["N", 0.5, 0.3333, 0.3555], ["N", 0.6667, 0.6667, 0.3555], ["N", 0.8333, 1.0, 0.3555], ["N", 0.6667, 0.1667, 0.3555], ["N", 0.8333, 0.5, 0.3555], ["N", 0.0, 0.8333, 0.3555], ["N", 1.0, 0.3333, 0.3555], ["H", 0.3333, 1.0, 0.3342], ["H", 0.1667, 0.1667, 0.3342], ["H", 0.3333, 0.5, 0.3342], ["H", 0.5, 0.8333, 0.3342], ["H", 0.6667, 0.6667, 0.3342], ["H", 0.6667, 0.1667, 0.3342], ["H", 0.8333, 0.5, 0.3342], ["H", 0.0, 0.8333, 0.3342], ["H", 1.0, 0.3333, 0.3342], ["Ga", 0.998, 0.4976, 0.0066], ["Ga", 0.169, 0.8366, 0.0052], ["Ga", 0.9977, 0.0074, 0.9967], ["Ga", 0.1645, 0.3324, 0.9981], ["Ga", 0.3343, 0.67, 0.999], ["Ga", 0.3296, 0.1702, 0.9975], ["Ga", 0.4924, 0.5007, 0.9963], ["Ga", 0.6668, 0.8371, 0.9999], ["Ga", 0.5012, 0.0036, 0.9994], ["Ga", 0.658, 0.3287, 0.9992], ["Ga", 0.8282, 0.6669, 0.0058], ["Ga", 0.8273, 0.1646, 0.9968], ["N", 0.1629, 0.6673, 0.0141], ["N", 0.3332, 0.0031, 0.013], ["N", 0.1624, 0.1651, 0.0134], ["N", 0.327, 0.5011, 0.0134], ["N", 0.5004, 0.8363, 0.014], ["N", 0.4961, 0.3349, 0.0131], ["N", 0.664, 0.6685, 0.0132], ["N", 0.8337, 0.0022, 0.0128], ["N", 0.6662, 0.1686, 0.0136], ["N", 0.8306, 0.5002, 0.013], ["N", 0.999, 0.8361, 0.0114], ["N", 0.995, 0.3304, 0.013], ["Ga", 0.1685, 0.667, 0.0554], ["Ga", 0.3363, 0.0035, 0.0542], ["Ga", 0.1667, 0.1668, 0.0534], ["Ga", 0.3324, 0.4994, 0.0533], ["Ga", 0.5004, 0.8341, 0.0539], ["Ga", 0.4986, 0.3337, 0.0532], ["Ga", 0.6628, 0.6664, 0.0543], ["Ga", 0.8336, 0.0008, 0.0532], ["Ga", 0.6672, 0.1666, 0.0536], ["Ga", 0.8309, 0.498, 0.0552], ["Ga", 0.0002, 0.8362, 0.0546], ["Ga", 0.9997, 0.3297, 0.0541], ["N", 0.0, 0.5, 0.0676], ["N", 0.1667, 0.8333, 0.0676], ["N", 0.0, 0.0, 0.0676], ["N", 0.1667, 0.3333, 0.0676], ["N", 0.3333, 0.6667, 0.0676], ["N", 0.3333, 0.1667, 0.0676], ["N", 0.5, 0.5, 0.0676], ["N", 0.6667, 0.8333, 0.0676], ["N", 0.5, 0.0, 0.0676], ["N", 0.6667, 0.3333, 0.0676], ["N", 0.8333, 0.6667, 0.0676], ["N", 0.8333, 0.1667, 0.0676], ["Ga", 0.0, 0.5, 0.1084], ["Ga", 0.1667, 0.8333, 0.1084], ["Ga", 0.0, 0.0, 0.1084], ["Ga", 0.1667, 0.3333, 0.1084], ["Ga", 0.3333, 0.6667, 0.1084], ["Ga", 0.3333, 0.1667, 0.1084], ["Ga", 0.5, 0.5, 0.1084], ["Ga", 0.6667, 0.8333, 0.1084], ["Ga", 0.5, 0.0, 0.1084], ["Ga", 0.6667, 0.3333, 0.1084], ["Ga", 0.8333, 0.6667, 0.1084], ["Ga", 0.8333, 0.1667, 0.1084], ["N", 0.1667, 0.6667, 0.1218], ["N", 0.3333, 1.0, 0.1218], ["N", 0.1667, 0.1667, 0.1218], ["N", 0.3333, 0.5, 0.1218], ["N", 0.5, 0.8333, 0.1218], ["N", 0.5, 0.3333, 0.1218], ["N", 0.6667, 0.6667, 0.1218], ["N", 0.8333, 1.0, 0.1218], ["N", 0.6667, 0.1667, 0.1218], ["N", 0.8333, 0.5, 0.1218], ["N", 0.0, 0.8333, 0.1218], ["N", 1.0, 0.3333, 0.1218], ["Ga", 0.1667, 0.6667, 0.1627], ["Ga", 0.3333, 1.0, 0.1627], ["Ga", 0.1667, 0.1667, 0.1627], ["Ga", 0.3333, 0.5, 0.1627], ["Ga", 0.5, 0.8333, 0.1627], ["Ga", 0.5, 0.3333, 0.1627], ["Ga", 0.6667, 0.6667, 0.1627], ["Ga", 0.8333, 1.0, 0.1627], ["Ga", 0.6667, 0.1667, 0.1627], ["Ga", 0.8333, 0.5, 0.1627], ["Ga", 0.0, 0.8333, 0.1627], ["Ga", 1.0, 0.3333, 0.1627], ["N", 0.0, 0.5, 0.176], ["N", 0.1667, 0.8333, 0.176], ["N", 0.0, 0.0, 0.176], ["N", 0.1667, 0.3333, 0.176], ["N", 0.3333, 0.6667, 0.176], ["N", 0.3333, 0.1667, 0.176], ["N", 0.5, 0.5, 0.176], ["N", 0.6667, 0.8333, 0.176], ["N", 0.5, 0.0, 0.176], ["N", 0.6667, 0.3333, 0.176], ["N", 0.8333, 0.6667, 0.176], ["N", 0.8333, 0.1667, 0.176], ["Ga", 0.0, 0.5, 0.2169], ["Ga", 0.1667, 0.8333, 0.2169], ["Ga", 0.0, 0.0, 0.2169], ["Ga", 0.1667, 0.3333, 0.2169], ["Ga", 0.3333, 0.6667, 0.2169], ["Ga", 0.3333, 0.1667, 0.2169], ["Ga", 0.5, 0.5, 0.2169], ["Ga", 0.6667, 0.8333, 0.2169], ["Ga", 0.5, 0.0, 0.2169], ["Ga", 0.6667, 0.3333, 0.2169], ["Ga", 0.8333, 0.6667, 0.2169], ["Ga", 0.8333, 0.1667, 0.2169], ["N", 0.1667, 0.6667, 0.2302], ["N", 0.3333, 1.0, 0.2302], ["N", 0.1667, 0.1667, 0.2302], ["N", 0.3333, 0.5, 0.2302], ["N", 0.5, 0.8333, 0.2302], ["N", 0.5, 0.3333, 0.2302], ["N", 0.6667, 0.6667, 0.2302], ["N", 0.8333, 1.0, 0.2302], ["N", 0.6667, 0.1667, 0.2302], ["N", 0.8333, 0.5, 0.2302], ["N", 0.0, 0.8333, 0.2302], ["N", 1.0, 0.3333, 0.2302], ["H", 0.3333, 1.0, 0.2515], ["H", 0.1667, 0.1667, 0.2515], ["H", 0.3333, 0.5, 0.2515], ["H", 0.5, 0.8333, 0.2515], ["H", 0.6667, 0.6667, 0.2515], ["H", 0.6667, 0.1667, 0.2515], ["H", 0.8333, 0.5, 0.2515], ["H", 0.0, 0.8333, 0.2515], ["H", 1.0, 0.3333, 0.2515], ["N", 0.8927, 0.422, 0.744], ["N", 0.4914, 0.2209, 0.7804], ["Nb", 0.8392, 0.8505, 0.7085], ["O", 0.5947, 0.9744, 0.914], ["O", 0.4557, 0.5103, 0.6962], ["Nb", 0.939, 0.4628, 0.7843], ["O", 0.4579, 0.663, 0.8428], ["Nb", 0.2003, 0.3332, 0.7232], ["O", 0.6345, 0.3386, 0.9039], ["N", 0.7741, 0.312, 0.7945], ["N", 0.2376, 0.1577, 0.7207], ["O", 0.0684, 0.4177, 0.8005], ["O", 0.3037, 0.3292, 0.9143], ["O", 0.0237, 0.5216, 0.6262], ["Nb", 0.5123, 0.3271, 0.6405], ["O", 0.0604, 0.0993, 0.9015], ["O", 0.3448, 0.6404, 0.6236], ["O", 0.7914, 0.9901, 0.7141], ["N", 0.0097, 0.9973, 0.6269], ["O", 0.1485, 0.429, 0.8696], ["Y", 0.9124, 0.3088, 0.8628], ["O", 0.0422, 0.8318, 0.8652], ["Y", 0.6818, 0.1927, 0.9306], ["N", 0.6901, 0.6941, 0.7346], ["N", 0.1831, 0.7922, 0.82], ["O", 0.6707, 0.1397, 0.6815], ["Nb", 0.1664, 0.1746, 0.9403], ["N", 0.7258, 0.7353, 0.6783], ["Nb", 0.3174, 0.1891, 0.7666], ["Nb", 0.5196, 0.2465, 0.8714], ["N", 0.3091, 0.1604, 0.9589], ["Y", 0.2832, 0.8248, 0.7749], ["O", 0.6299, 0.9497, 0.8364], ["O", 0.9822, 0.5407, 0.8449], ["N", 0.8592, 0.6846, 0.6261], ["Nb", 0.6621, 0.2948, 0.7567], ["O", 0.326, 0.7756, 0.8706], ["Y", 0.1741, 0.1444, 0.6563], ["O", 0.7669, 0.8831, 0.8886], ["O", 0.8504, 0.0039, 0.7772], ["O", 0.6637, 0.8521, 0.9614], ["Y", 0.2227, 0.6041, 0.8398], ["Y", 0.8441, 0.0272, 0.9244], ["O", 0.9261, 0.4051, 0.6855], ["O", 0.4632, 0.7026, 0.9153], ["Y", 0.5493, 0.8261, 0.8775], ["Y", 0.2592, 0.7512, 0.6422], ["N", 0.598, 0.3671, 0.7263], ["Nb", 0.5211, 0.7872, 0.8119], ["Nb", 0.9941, 0.5677, 0.7141], ["O", 0.1685, 0.312, 0.6259], ["N", 0.3232, 0.37, 0.7545], ["Nb", 0.8555, 0.8341, 0.6441], ["Y", 0.4991, 0.3503, 0.937], ["Nb", 0.6286, 0.5388, 0.7079], ["Y", 0.6347, 0.0081, 0.647], ["O", 0.6597, 0.3328, 0.9618], ["Y", 0.8371, 0.7909, 0.7783], ["Y", 0.0204, 0.1934, 0.7936], ["Y", 0.2692, 0.9262, 0.8673], ["Y", 0.5003, 0.1447, 0.7023], ["Nb", 0.3103, 0.7383, 0.7049], ["O", 0.3072, 0.9314, 0.706], ["Y", 0.8429, 0.512, 0.6538], ["N", 0.6458, 0.1371, 0.7397], ["O", 0.8519, 0.2119, 0.9023], ["O", 0.4453, 0.9518, 0.6232], ["O", 0.4004, 0.2034, 0.6706], ["O", 0.9187, 0.6269, 0.7917], ["O", 0.3404, 0.1837, 0.6211], ["N", 0.1399, 0.6614, 0.6828], ["O", 0.4982, 0.4828, 0.6238], ["O", 0.6876, 0.2557, 0.8539], ["Nb", 0.1521, 0.9646, 0.7185], ["N", 0.0211, 0.9324, 0.6855], ["O", 0.8612, 0.6097, 0.7019], ["O", 0.895, 0.8159, 0.8222], ["O", 0.4326, 0.3445, 0.8611], ["O", 0.4198, 0.0951, 0.8421], ["O", 0.2412, 0.9859, 0.7583], ["O", 0.9995, 0.1655, 0.8423], ["O", 0.0984, 0.2651, 0.684], ["O", 0.3899, 0.1074, 0.8958], ["O", 0.5085, 0.0071, 0.9615], ["O", 0.1315, 0.6985, 0.7393], ["Y", 0.2116, 0.279, 0.8718], ["O", 0.834, 0.17, 0.6263], ["Y", 0.9255, 0.9482, 0.8593], ["Y", 0.4305, 0.6012, 0.7564], ["N", 0.4325, 0.7921, 0.6746], ["O", 0.8159, 0.158, 0.9595], ["O", 0.9756, 0.8686, 0.7397], ["O", 0.9931, 0.008, 0.9582], ["N", 0.3246, 0.7006, 0.9614], ["Y", 0.8492, 0.2193, 0.7131], ["Nb", 0.001, 0.7133, 0.8312], ["Nb", 0.5008, 0.8364, 0.9446], ["O", 0.6351, 0.4547, 0.6693], ["O", 0.1934, 0.1561, 0.7954], ["O", 0.4292, 0.7922, 0.74], ["N", 0.6134, 0.742, 0.7859], ["N", 0.4851, 0.5144, 0.9588], ["N", 0.6864, 0.8347, 0.6283], ["Y", 0.6547, 0.9426, 0.7539], ["O", 0.0331, 0.2541, 0.7423], ["Y", 0.3104, 0.5125, 0.9365], ["O", 0.2493, 0.5318, 0.7202], ["Y", 0.5085, 0.6448, 0.6546], ["Y", 0.0179, 0.3376, 0.6483], ["Y", 0.5883, 0.1238, 0.8165], ["N", 0.1435, 0.3106, 0.9595], ["N", 0.6677, 0.3263, 0.6256], ["O", 0.3339, 0.6638, 0.7941], ["O", 0.5064, 0.9379, 0.7887]]}, "definitions": "The barrier for holes is the channel's valence edge less the insulator's, and that for electrons is the insulator's conduction edge less the channel's. By our own rule, the glass's valence edge passes over one filled level for every 20 anions, which in oxides usually puts it 0.2 to 0.7 eV under the highest, and with nitrogen can put it further. Its conduction edge passes over up to as many empty levels that are spread over fewer than ten atoms.", "run_times": ["r²SCAN and HSE06 on the channel's crystal (4 atoms): 11 s on 16 vCPUs (Intel Xeon).", "melt, quench and vibrations of the glass with PET-MAD, 6 runs (106 atoms): 1,191 to 1,724 s each on 4 vCPUs (Intel Xeon).", "r²SCAN relaxation of the glass in the DFT code, 6 runs (106 atoms): 295 to 851 s each on 16 vCPUs (AMD EPYC, Intel Xeon).", "levels of the glass in the DFT code, once with HSE06 and twice with dielectric-dependent PBE0, 6 runs (106 atoms): 258 to 482 s each on 16 vCPUs (AMD EPYC, Intel Xeon).", "melt and quench of the insulator on the channel with PET-MAD, 10 runs (282 atoms): 883 to 2,421 s each on 16 vCPUs (AMD EPYC, Intel Xeon).", "r²SCAN relaxation of the stack in the DFT code, 10 runs (372 atoms): 315 to 1,817 s each on 16 vCPUs (AMD EPYC, Intel Xeon)."]}